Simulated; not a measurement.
{"formula": "FeSeO4", "space_group": "Pmn2_1", "property": "magnetic ordering temperature, exchange couplings and magnons", "method": {"name": "r²SCAN+U (U = 2.5 eV on Fe) fit to collinear orders' energies, with a classical Monte Carlo", "program": "The DFT code and UppASD 6.0.2", "known_error": "On oxides and fluorides with a U it was mostly too low, and came within a quarter of the measured ordering temperature for 7 of 9 in our first test but only 1 of 11 in a second, where it gave 0.1 to 2 times the measured one, and it was far too high for a ferromagnetic iodide."}, "notes": ["The couplings are from the energies of collinear orders, with the relaxed crystal held. 18 runs were made, in cells of up to 24 atoms. The k-meshes have 32 to 72 points.", "The magnons are from linear spin-wave theory without anisotropy.", "The Curie–Weiss temperature is much rougher than an ordering temperature, and can have the wrong sign where couplings compete.", "A coupling's neighbours are the number of such pairs that an atom of its first site has, on average.", "With the same couplings, quantum spins S would have mean-field and Curie–Weiss temperatures (S + 1)/S times as large as these classical ones.", "With a U the couplings and magnons may still be too strong. Classical spins order too low, which can hide that in the temperature.", "The remaining notes are on the crystal's structure and ground state.", "In our tests on oxides, the gap in r²SCAN with a U missed measured ones by 0.5 eV on average, and was about as often too wide as too narrow.", "r²SCAN+U can choose the wrong magnetic order, or give one to a crystal that really has none."], "structure": {"cell": {"a": 6.103, "b": 4.963, "c": 4.833}, "sites": [["Fe", "2a", 0, 0.0682, 0], ["Se", "2a", 0, 0.6575, 0.4422], ["O", "2a", 0, 0.3465, 0.3389], ["O", "2a", 0, 0.6883, 0.7784], ["O", "4b", 0.2102, 0.8287, 0.3045]], "relaxed_in": "r²SCAN+U (U = 2.5 eV on Fe)", "starting_structure": "a calculated one from the Alexandria database"}, "values": {"neel_temperature_K": 24, "mean_field_temperature_K": 37, "curie_weiss_temperature_K": -52, "model_keeps_the_order": true, "magnon_bandwidth_meV": 5.7, "fastest_magnon_speed_km_per_s": 2.6, "slowest_magnon_speed_km_per_s": 0.83, "mean_spins_with_what_they_induce_μB": {"Fe": 4.0}, "chief_couplings": [{"pair": "Fe–Fe", "distance_Å": 3.95, "neighbours": 4, "spins": "opposed", "J_meV": -2.27}, {"pair": "Fe–Fe", "distance_Å": 4.83, "neighbours": 2, "spins": "parallel", "J_meV": -0.12}, {"pair": "Fe–Fe", "distance_Å": 4.96, "neighbours": 2, "spins": "opposed", "J_meV": -0.03}, {"pair": "Fe–Fe", "distance_Å": 5.79, "neighbours": 4, "spins": "parallel", "J_meV": 0.11}, {"pair": "Fe–Fe", "distance_Å": 6.1, "neighbours": 2, "spins": "parallel", "J_meV": -1.06}, {"pair": "Fe–Fe", "distance_Å": 6.93, "neighbours": 2, "spins": "opposed", "J_meV": -1.14}]}, "ground_state": {"method": "r²SCAN+U", "program": "dft", "energy_above_hull_meV_per_atom": 116, "magnetic_order": "antiferromagnetic"}, "notes_on_the_results": {"notes": ["They are fitted to E = −Σ J e·e over pairs of unit vectors, so a positive J favours parallel spins. There are 7 couplings, out to 7.8 Å, which take in those of longer bonds. Of the couplings, 1 is too small to tell from none, and taken as none. The fit has no separate term for 2 bonds within that reach, the shortest at 6.85 Å, so their couplings are either missing or taken in by others. The fit misses the energies by 0.01 meV per spin, where those energies span 11 meV per spin.", "All of one atom's couplings add up to: Fe +9.53 meV. In such a sum each counts as positive where it favours this order. In the model, parallel spins lie 11 meV per spin above this order, with the structure held.", "In the model this order is stable against every small turn, so no spiral, canting or other order lies lower.", "The remaining notes are on the crystal's structure and ground state.", "Another structure of this formula, one from the Materials Project in space group Cmcm, lies 40 meV per atom below the crystal."]}, "run_times": {"this_property": ["r²SCAN+U single point, 18 runs (spin-polarised): from 17 s (12 atoms, 72 k-points) to 52 s (24 atoms, 32 k-points) on 4 vCPUs (AMD EPYC), summing to 9.4 min.", "UppASD, classical Heisenberg Monte Carlo temperature scan with the model's ground state and spin waves (4 spins and 32 couplings per cell, supercells of some thousands of spins): 17 s on 16 vCPUs (Intel Xeon).", "Together these used 42 vCPU-minutes."]}}